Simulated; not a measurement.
{"film": "amorphous In–Ga–Zn oxide (In:Ga:Zn = 1:2:1)", "defect": "an oxygen vacancy", "method": "Plane-wave PAW DFT in VASP 6.6.1, with the potentials In_d, Ga_d_GW, Zn, O and H, at 450 eV, in a periodic amorphous cell of about 72 metal atoms, made self-consistent at the one k-point (¼, ¼, ¼). Each run begins with a rough one in PBEsol, which in a charged cell gives a BRMIX warning, as it starts from neutral atoms. Every run is a single point at a structure that r²SCAN relaxed in our DFT code, in a cell that a learned potential had quenched. A defect's structure is a minimum from a search about one site. It needn't be the lowest there, nor its charge the stable one. The cell has one defect for about 100 O, and a uniform background cancels any charge. Its O are matched to the perfect film's by the least movement, which also names any vacant site, and a distance from the defect is from the nearest of that site and its H. r²SCAN and LAK are meta-GGAs, and HSE06 is a screened hybrid. A quadrupole coupling, as NMR sees it, is C_Q = eQV_zz/h, where V_zz is the largest principal value in size of the electric field gradient at the nucleus, with the atoms at rest and no spin. η is that tensor's asymmetry, from 0 to 1, and near 1 the sign of C_Q means little. Q is 2.85783 for ²H, −25.58 for ¹⁷O, 772 for ¹¹⁵In, 107 for ⁷¹Ga and 122 for ⁶⁷Zn, in mb (Pyykkö, Mol. Phys. 116, 1328, 2018), the last good to 8%. The cores are frozen, so their polarisation is left out. The atoms described are any H, any hydroxyl's O, the nearest metal to any H on metal and, where electrons are trapped, the nearby metal or pair of metals whose spheres gain most s electrons in r²SCAN. Beside an H, those must also match the metals that hold the electrons in our DFT code. If that leaves no O or no metal, the most changed one is added, which is that within 4 Å whose 1s level the defect moves most, up or down. In, Ga and Zn count as bonded to O within 2.65, 2.35 and 2.5 Å, and to H within 2.45, 2.2 and 2.25, and H to O within 1.3.", "film's_making": "The film is modelled by 8 cubic, periodic and stoichiometric cells of 171 atoms, with no surface and no hydrogen of their own. A learned potential cooled each from a melt, at 10 K/ps from 1,900 to 700 K, at no pressure. r²SCAN relaxed the cells to zero pressure, though a cube keeps a shear stress of about 1 GPa, and aged them: it put a vacancy (neutral, and +2) or a proton at each O, or a hydride beside each metal atom, relaxed, undid that and relaxed again, and kept any form that was over 0.04 eV lower with no O–O or metal–metal bond. A wider search can still find lower ones. A sputtered or ALD film isn't made so, and its structure may differ.", "known_errors": "Against PySCF's r²SCAN with all electrons in 11 small molecules, the gradients at In, Ga and Zn were on average 10 to 12% too small with the usual potentials, and 2 to 4% with semicore ones, which free the next s and p shells. With either they were about 4% too small at O, and 3% too large at H. In four cells of amorphous InGaZnO₄, semicore potentials raised In's by 10%, Ga's by 9% and Zn's by 4%. No value here is corrected for that. In five defects' cells with the usual potentials, a cutoff of 600 eV or four k-points moved an element's in r²SCAN by under 1% on average. No larger cell was tried, and no second code has repeated a film.", "lab_check": "Against seven measured couplings of Zn, Ga and O in crystalline oxides and hydroxides, r²SCAN's median miss was 20%, which misses our bar of 15%, LAK's 20% and HSE06's 18%. r²SCAN's were 20 to 26% too small at three Ga, 43% at the one Zn, and up to 17% too large at three O. With semicore potentials, which we tried afterwards, its median miss was 18%. We found none at In or H, or in a film.", "series": "Quadrupole couplings: oxygen vacancies in amorphous In–Ga–Zn oxide (In:Ga:Zn = 1:2:1)", "cell": {"name": "cell 4, site 139", "atoms_with_no_defect": "In18 Ga36 Zn18 O99", "side_Å": 12.97, "film's_density_g/cm³": 5.66}, "charge": "+2", "metals_about_the_vacant_site_in_the_perfect_film": "Ga3", "atoms_within_4_Å_of_the_defect_or_described_below,_by_their_numbers_in_this_cell,_xyz_in_Å": "the vacant site: 0.00 0.00 0.00; O 152: 0.70 0.46 -2.33; Ga 29: -0.88 -1.56 1.75; Ga 30: -1.11 0.15 -2.44; O 94: 0.21 2.77 -0.67; O 76: -2.25 1.11 -1.41; O 164: -2.42 -0.49 1.48; O 102: 0.64 -1.31 2.64; O 146: -0.98 -2.84 0.38; O 134: -0.90 0.98 2.88; Ga 45: 1.85 2.67 0.23; Zn 57: -3.23 0.82 0.14; O 129: -1.22 -1.67 -2.64; O 109: 3.07 1.29 0.66; Zn 71: 1.99 -0.89 -2.61; Ga 42: 0.94 2.31 -2.33; O 108: 1.20 3.04 1.93; Ga 25: -0.45 2.74 2.70; O 83: 2.66 2.47 -1.65", "about_this_form": ["The film doesn't go back once this defect is undone, so its changes include a lasting rearrangement."], "nuclei": [{"nucleus": "¹⁷O of atom 152", "is": "the most changed O within 4 Å", "neighbours_(and_how_many_O_each_metal_has)": "Ga at 1.84 Å (4 O), Ga at 1.86 Å (4 O), Zn at 1.89 Å (4 O)", "from_the_defect_Å": 2.48, "in_the_perfect_film": "Ga at 1.85 Å (5 O), Ga at 1.86 Å (4 O), Zn at 1.90 Å (4 O)", "moved_from_there_Å": 0.27, "in_the_perfect_film_in_r²SCAN": {"C_Q_MHz": 5.57, "η": 0.42}, "C_Q_MHz": {"r²SCAN": 5.58, "LAK": 5.11, "HSE06": 5.8}, "η": {"r²SCAN": 0.3, "LAK": 0.32, "HSE06": 0.27}}, {"nucleus": "⁷¹Ga of atom 29", "is": "the most changed metal within 4 Å", "neighbours": "O at 1.79, 1.87, 1.89 and 2.01 Å; nearest metal Zn at 2.77 Å", "from_the_defect_Å": 2.5, "in_the_perfect_film": "O at 1.82, 1.83, 1.91 and 1.94 Å; nearest metal Zn at 3.16 Å", "moved_from_there_Å": 0.69, "in_the_perfect_film_in_r²SCAN": {"C_Q_MHz": 17.7, "η": 0.37}, "C_Q_MHz": {"r²SCAN": -28.6, "LAK": -28.8, "HSE06": -30.0}, "η": {"r²SCAN": 0.9, "LAK": 0.91, "HSE06": 0.9}}], "other_atoms_within_4_Å": {"columns": "the atom (and its neighbours), its distance from the defect in Å, C_Q in MHz in the perfect film in r²SCAN, the same here in r²SCAN, LAK and HSE06, and η here in r²SCAN", "rows": ["Ga 30 (4 O, was 5 O) 2.69 -25.0 -13.5 -13.5 -14.2 0.62", "O 94 (Ga3) 2.86 6.04 4.78 4.44 4.93 0.66", "O 76 (GaZn2) 2.87 4.03 4.32 4.07 4.44 0.81", "O 164 (InGa2Zn) 2.88 -2.71 -3.18 -3.08 -3.22 0.91", "O 102 (Ga2Zn) 3.02 -5.50 -6.11 -5.76 -6.33 0.57", "O 146 (InGaZn, was In2GaZn) 3.02 -3.08 4.13 3.84 4.24 0.90", "O 134 (Ga2Zn) 3.17 3.16 4.20 3.86 4.38 0.61", "Ga 45 (5 O, was 4 O) 3.26 24.4 22.7 22.8 23.6 0.15", "Zn 57 (4 O) 3.33 25.5 27.1 27.5 27.8 0.94", "O 129 (InGa2) 3.35 4.37 4.56 4.21 4.80 0.23", "O 109 (Ga2Zn) 3.39 5.90 4.67 4.33 4.86 0.56", "Zn 71 (4 O) 3.40 -24.0 -30.6 -30.7 -32.4 0.30", "Ga 42 (4 O) 3.41 -21.9 -21.7 -21.7 -22.7 0.40", "O 108 (InGa2) 3.79 5.28 5.30 5.00 5.45 0.97", "Ga 25 (4 O) 3.87 -17.8 13.2 13.3 13.5 0.54", "O 83 (InGa3, was InGa2) 3.99 -3.81 -3.38 -3.22 -3.50 0.38"]}, "run_times": ["r²SCAN ground state, with core levels and field gradients, in VASP, 2 runs (170 to 171 atoms): 835 to 1,137 s each on 16 vCPUs (AMD EPYC).", "LAK ground state, with core levels and field gradients, in VASP (170 atoms): 735 s on 16 vCPUs (AMD EPYC).", "HSE06 ground state, with core levels and field gradients, in VASP (170 atoms): 2,619 s on 16 vCPUs (AMD EPYC)."]}